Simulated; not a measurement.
{"formula": "BaZn2Al2", "space_group": "I4/mmm", "property": "surface energy and work function", "of": {"face": "(1 1 2)", "termination": "Zn, with BaAl2 at 0.66 Å beneath it as cut"}, "method": {"name": "r²SCAN on a slab", "program": "dft", "known_error": "In our r²SCAN tests, work functions were 0.2 eV too low on average and up to 0.7 (37 faces of 16 crystals), and five elements' mean surface energies within 21% of measurement; compounds' are untested."}, "notes": ["The surface stress is rough: in our test on one face of a metal, it went from 0.8 to 1.9 N/m with the mesh and the thickness.", "The cut breaks 9.8 Ba–Al (3.64 Å), 9.8 Ba–Zn (3.39 Å), 9.8 Zn–Al (2.66 Å) and 4.9 Al–Al (3.08 Å) bonds per nm², for the two new faces together.", "The slab is bare and stoichiometric. A learned potential (PET-OMat) chose its cut and starting positions, from which r²SCAN relaxed it. A reconstruction may have been missed, and no other thickness was tried."], "structure": {"cell": {"a": 4.362, "c": 11.664}, "sites": [["Ba", "2a", 0, 0, 0], ["Zn", "4e", 0, 0, 0.3798], ["Al", "4d", 0, 0.5, 0.25]], "relaxed_in": "r²SCAN", "starting_structure": "a calculated one from the Open Quantum Materials Database", "slab": {"atoms": 30, "thickness_A": 16.4, "surface_cell": {"a": 6.17, "b": 6.6, "gamma": 90.0}}}, "values": {"surface_energy_J_per_m2": 0.76, "work_function_eV": 3.08, "tensile_surface_stress_averaged_over_directions_N_per_m": 1.0, "outer_atoms_move_out_from_slab_middle_A": {"Zn": -0.35}}, "ground_state": {"method": "r²SCAN", "program": "dft", "energy_above_hull_meV_per_atom": 3, "magnetic_order": "none"}, "run_times": {"this_property": ["The learned potential PET-OMat, first guess at the structure, which DFT may not use (5 atoms): 8 s on 4 vCPUs (AMD EPYC).", "The learned potential PET-OMat, screening and relaxations of candidate slabs, 3 runs (at most 112 atoms): from 25 s (1 face) to 2.2 min (13 faces) on 16 vCPUs, summing to 3.0 min.", "r²SCAN relaxation in a fixed cell, 5 runs (cell with vacuum): from 26 s (15 atoms, 81 k-points, 4 steps) to 92 s (40 atoms, 30 k-points, 4 steps) on 16 vCPUs (Intel Xeon), summing to 5.4 min.", "r²SCAN single point, 7 runs: from 23 s (10 atoms, 972 k-points) to 2.2 min (40 atoms, 63 k-points, cell with vacuum) on 16 vCPUs (Intel Xeon), summing to 6.7 min.", "r²SCAN single point, 3 runs (5 atoms): from 29 s (2,028 k-points) to 48 s (1,944 k-points) on 4 vCPUs (AMD EPYC), summing to 1.9 min.", "Together these used 4.1 vCPU-hours.", "These runs were for 5 cuts of its faces together."]}}